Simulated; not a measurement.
{"formula": "BaCl2", "space_group": "Pnma", "property": "effective masses", "method": {"name": "r²SCAN+rVV10 without spin–orbit coupling or phonons, as the bare bands' conductivity masses, averaged over each edge's carriers at 300 K", "program": "The DFT code and BoltzTraP2 26.3.1", "known_error": "In our tests against HSE06 with spin–orbit coupling, r²SCAN's mean masses were 8% off for the electrons of 12 semiconductors and 13% off for the holes of nine, which were mostly too light."}, "notes": ["A carrier's mass is the harmonic mean over directions.", "The distance to the next band is the least at one k-point, among the states within 0.1 eV of the edge.", "The remaining notes are on the crystal's structure and ground state.", "The gap of a halide in r²SCAN+rVV10 is typically 25 to 35% too narrow, by our tests."], "values": {"electron_mass_mₑ": 0.7, "electron_masses_by_direction_mₑ": {"along c": 0.67, "along a": 0.71, "along b": 0.73}, "electron_density_of_states_mass_mₑ": 0.69, "effective_density_of_conduction_states_at_300_K_per_cm3": 1.4e+19, "conduction_bottom_at": "Γ", "distance_to_the_next_conduction_band_eV": 0.56, "hole_mass_mₑ": 2.5, "hole_masses_by_direction_mₑ": {"along b": 1.9, "along a": 2.2, "along c": 4.4}, "hole_density_of_states_mass_mₑ": 5.9, "effective_density_of_valence_states_at_300_K_per_cm3": 3.6e+20, "valence_top_at": "Γ", "distance_to_the_next_valence_band_eV": 0.0}, "structure": {"cell": {"a": 7.823, "b": 4.704, "c": 9.423}, "sites": [["Ba", "4c", 0.2486, 0.25, 0.1195], ["Cl", "4c", 0.0306, 0.25, 0.8284], ["Cl", "4c", 0.1435, 0.25, 0.4315]], "relaxed_in": "r²SCAN+rVV10", "starting_structure": "a measured one from the Crystallography Open Database"}, "ground_state": {"method": "r²SCAN+rVV10", "program": "dft", "energy_above_hull_meV_per_atom": 0, "magnetic_order": "none"}, "run_times": {"this_property": ["r²SCAN+rVV10 single point with band energies, 6 runs (12 atoms, 45 k-points): from 9 s (bands at 40 k-points) to 17 s (bands at 320 k-points) on 16 vCPUs (AMD EPYC), summing to 81 s.", "BoltzTraP2, band interpolation and Boltzmann transport (12 atoms, 9 bands, 613 irreducible k-points): 27 s on 4 vCPUs (AMD EPYC).", "Together these used 23 vCPU-minutes."]}}